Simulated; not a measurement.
{"material": "amorphous SiO₂/largely crystalline HfO₂ with an oxide layer of 75% Th and 25% Al", "family": "dipole layers between amorphous silica and largely crystalline hafnia", "design": {"dopant": "Th", "codopant": "Al", "share": 25}, "added_cations_1e14_per_cm2": {"Al": 1.81, "Th": 5.44}, "method": "Learned potentials made this structure. NEP89 quenched the two films, and PET-MAD relaxed them, and then, with every mass set to 25 u, melted the middle of the stack at 5000 K, held it at 3200 K for 4.5 ps, cooled it to 1400 K in 9 ps and then to 100 K, and relaxed it. r²SCAN at 500 eV (PAW, Γ point, dipole correction) then relaxed it for up to 12 steps, towards 0.12 eV/Å. Atoms tagged 0 stayed where the potentials put them, and those tagged 2 moved as one body. The undoped stacks' and crystalline oxides' values were calculated beforehand in the DFT code, with the same PAW files. A threshold shift is the vacuum step of a blank, which is the same stack with a layer of HfO₂, less this stack's.", "check_against_measurements": "This method missed its check: for six elements, differences between mean shifts were 0.32 V off, where 0.25 was allowed and predicting no change gives 0.44. That supports a large change's direction, and not its size. The other quantities are unchecked. Measured with Al alone, in other stacks: +40 mV for each 10¹⁴/cm² (Suarez-Segovia et al., IEEE Electron Device Letters), and +0.12 V for 0.56 nm of its oxide (Zheng et al., IEEE Transactions on Electron Devices, 2022). No measured shift was compared for Th.", "limits": "There is no silicon channel, gate metal or fixed charge, and the layer was put at the interface by hand. The potentials have no explicit long-range electrostatics. PET-MAD's energies favour large dipoles more than r²SCAN's do, so it probably exaggerates differences between layers. The slab's free faces can set its gap. The melt's height is fixed by an assumed volume for each oxide, which the added thickness mostly repeats.", "note": "This is one small glass. Its step scatters from glass to glass by 0.6 to 1.2 V, depending on the layer, so only the mean of many is a prediction. A state's shares are as the DFT code divides it among the atoms, and another division would give other shares.", "zero_of_the_shifts": "The blank only adds HfO₂ to HfO₂, which should shift nothing, yet its vacuum step lies 0.26 ± 0.05 V from that of the stack with no layer, for an unknown cause. So the zero of these shifts is unsure by about that much, and those from the blank were mostly more negative than the measured ones. This layer's mean shift is negative from the blank and positive from the stack with no layer, so the calculation doesn't show which way it moves a threshold.", "threshold_shift_of_all_cells_V": {"mean": -0.252, "standard_error": 0.064, "cells": 127, "mean_from_the_stack_with_no_layer": 0.019}, "r2SCAN": {"vacuum_step_hafnia_less_silica_eV": -2.208, "slab_gap_eV": 3.786, "highest_filled_state_shares": {"Si": 0.02, "O": 0.88, "Hf": 0.0, "Th": 0.1, "Al": 0.0}, "lowest_empty_state_shares": {"Si": 0.0, "O": 0.42, "Hf": 0.56, "Th": 0.02, "Al": 0.0}, "threshold_shift_V": 0.835, "largest_force_left_eV_per_angstrom": 0.188, "dopants": {"Al": {"effective_coordination_number": 4.05, "oxygen_bond_angstrom": 1.785, "share_of_its_oxygens_on_Si": 0.75, "share_of_its_oxygens_on_Hf": 0.25}, "Th": {"effective_coordination_number": 5.25, "oxygen_bond_angstrom": 2.326, "share_of_its_oxygens_on_Si": 0.25, "share_of_its_oxygens_on_Hf": 0.68}}, "Si_O_Si_bridges": 42, "oxygens_on_one_Si": 13, "O_O_bonds": 0}, "structure_from_the_learned_potentials": {"cell_angstrom": [10.5, 10.5, 29.0], "elements": "Si Si Si O Si O Si O O O O Si Si Si Si O O Si O Si Si O O Si O Si O O Si O O Si O Si O Si Si O Si Si Si O O O O O O O O Si O O O O Si O O O O O O O O O O O O O O O O O O Hf Hf O O O O O O O O O Hf O O O O O O O O Hf O O O Hf O Hf O O Hf O Hf Hf Hf O O O Hf O O Hf Hf O O Hf O O Hf Hf O O O Hf Hf O O Hf Hf O Hf O O O O Hf Hf O O Hf O O O O O Th O O Th O O O Al O O O Th Al O O Th O Th O Th", "tags": "10111100011101110101110110100110100001000111000001010100100100000101011121111211211122212221211122121122112222222211222211212111121121211212122111111111111111111111111", "positions_angstrom": [[3.686, 5.733, 10.766], [4.583, 10.281, 5.963], [6.176, 6.898, 11.109], [1.079, 8.329, 14.286], [7.4, 9.262, 12.755], [8.394, 4.012, 9.89], [7.96, 3.932, 8.349], [3.571, 0.845, 5.205], [2.392, 4.998, 7.467], [1.448, 2.771, 10.821], [5.982, 6.955, 9.504], [5.966, 0.148, 16.977], [2.43, 1.911, 5.722], [2.571, 1.591, 11.089], [4.995, 3.098, 10.302], [2.899, 0.794, 9.699], [4.439, 0.126, 7.566], [1.188, 4.122, 11.657], [9.932, 1.533, 7.221], [8.839, 5.124, 11.002], [9.636, 10.186, 10.636], [4.679, 6.583, 11.71], [4.771, 2.489, 8.744], [3.59, 1.114, 15.488], [8.7, 4.228, 12.48], [3.667, 1.329, 8.368], [3.042, 6.607, 9.602], [2.744, 3.464, 5.294], [8.448, 7.494, 6.52], [6.308, 3.044, 11.223], [2.547, 0.777, 12.471], [3.612, 7.319, 6.25], [2.588, 5.023, 11.771], [7.721, 10.218, 5.782], [0.664, 5.128, 5.601], [2.115, 6.365, 8.299], [6.062, 6.389, 7.989], [0.369, 0.391, 11.348], [2.249, 4.91, 5.842], [8.604, 1.15, 8.075], [9.87, 1.815, 5.618], [4.562, 4.627, 10.011], [10.196, 8.814, 9.985], [8.866, 6.599, 10.204], [9.361, 3.34, 5.28], [0.924, 1.578, 5.153], [7.606, 2.42, 7.89], [9.434, 7.773, 7.798], [8.337, 8.736, 5.48], [9.912, 7.393, 9.268], [4.711, 6.505, 7.128], [7.904, 8.345, 13.995], [7.852, 10.403, 7.394], [9.334, 8.87, 16.655], [9.651, 4.77, 6.024], [9.295, 4.494, 7.596], [0.666, 6.444, 8.955], [6.132, 10.405, 5.436], [3.072, 6.178, 5.194], [10.242, 1.32, 14.723], [4.128, 8.732, 5.664], [7.008, 7.414, 7.214], [8.808, 6.131, 5.69], [6.715, 4.896, 7.978], [2.352, 7.602, 7.26], [2.861, 10.243, 15.018], [8.712, 0.802, 5.038], [2.439, 2.226, 15.808], [2.51, 1.845, 7.349], [8.917, 0.693, 9.59], [6.598, 8.33, 11.699], [0.018, 5.027, 11.099], [8.507, 1.645, 23.888], [5.499, 7.977, 18.184], [7.848, 10.309, 19.809], [10.482, 3.808, 18.308], [2.003, 5.31, 19.378], [8.477, 3.396, 21.934], [7.289, 4.879, 19.872], [7.136, 5.65, 11.585], [0.822, 8.631, 23.962], [4.466, 4.744, 16.124], [4.434, 8.493, 20.179], [4.415, 0.762, 16.9], [4.631, 5.133, 22.418], [8.51, 8.637, 23.898], [8.474, 10.384, 21.942], [9.207, 0.128, 18.525], [5.751, 3.387, 22.122], [3.261, 1.638, 23.9], [8.48, 6.895, 21.933], [2.326, 2.668, 18.678], [0.507, 6.89, 22.133], [1.179, 3.6, 20.042], [9.508, 6.711, 18.373], [7.364, 1.894, 19.975], [3.262, 8.628, 23.888], [7.221, 6.886, 23.514], [10.242, 2.091, 20.233], [9.887, 5.141, 22.42], [9.905, 4.979, 20.4], [3.281, 6.436, 14.324], [7.215, 3.391, 23.514], [3.228, 6.867, 21.94], [8.314, 6.672, 19.896], [10.466, 8.838, 18.354], [9.887, 8.636, 22.431], [3.221, 10.39, 21.944], [3.222, 3.378, 21.934], [3.26, 5.124, 23.894], [9.888, 1.639, 22.426], [0.82, 1.639, 23.957], [0.818, 5.139, 23.952], [7.218, 10.388, 23.522], [8.719, 3.379, 19.556], [6.092, 10.392, 18.593], [0.499, 3.389, 22.136], [1.972, 10.385, 23.532], [6.072, 8.634, 23.946], [0.5, 10.386, 22.148], [5.692, 3.338, 19.877], [3.387, 4.535, 17.848], [6.066, 5.138, 23.944], [5.166, 3.456, 18.012], [8.508, 5.145, 23.885], [2.936, 7.04, 19.889], [10.469, 5.528, 16.958], [9.467, 8.632, 20.234], [4.551, 1.688, 20.311], [1.97, 6.881, 23.525], [7.958, 7.814, 15.876], [1.016, 7.377, 17.119], [4.63, 1.638, 22.424], [1.722, 8.543, 19.633], [6.068, 1.644, 23.947], [1.315, 10.457, 17.862], [1.909, 4.927, 16.511], [4.638, 8.632, 22.422], [9.644, 3.102, 14.008], [5.746, 10.388, 22.138], [6.573, 6.618, 17.054], [1.971, 3.385, 23.523], [5.753, 6.883, 22.124], [4.032, 6.48, 18.223], [4.703, 1.858, 14.548], [6.86, 1.113, 16.078], [3.909, 2.493, 11.336], [2.657, 7.93, 15.733], [5.728, 4.555, 13.851], [10.057, 3.74, 15.768], [0.485, 1.873, 17.024], [6.576, 0.011, 13.323], [4.541, 4.929, 20.333], [8.826, 5.981, 15.784], [6.879, 4.01, 12.597], [6.196, 9.078, 16.48], [7.075, 8.204, 19.48], [8.716, 9.824, 11.951], [6.699, 4.374, 16.23], [6.436, 1.365, 14.362], [3.786, 8.948, 17.683], [0.957, 3.698, 13.228], [0.886, 10.246, 13.439], [7.523, 2.746, 14.052], [3.298, 10.488, 19.232], [7.982, 3.47, 17.687], [3.475, 4.358, 14.206]]}, "structure_after_r2SCAN": {"cell_angstrom": [10.5, 10.5, 29.0], "elements": "Si Si Si O Si O Si O O O O Si Si Si Si O O Si O Si Si O O Si O Si O O Si O O Si O Si O Si Si O Si Si Si O O O O O O O O Si O O O O Si O O O O O O O O O O O O O O O O O O Hf Hf O O O O O O O O O Hf O O O O O O O O Hf O O O Hf O Hf O O Hf O Hf Hf Hf O O O Hf O O Hf Hf O O Hf O O Hf Hf O O O Hf Hf O O Hf Hf O Hf O O O O Hf Hf O O Hf O O O O O Th O O Th O O O Al O O O Th Al O O Th O Th O Th", "tags": "10111100011101110101110110100110100001000111000001010100100100000101011121111211211122212221211122121122112222222211222211212111121121211212122111111111111111111111111", "positions_angstrom": [[3.698, 5.773, 10.772], [4.583, 10.281, 5.963], [6.209, 6.878, 11.07], [0.954, 8.168, 14.177], [7.666, 9.12, 12.618], [8.399, 3.987, 9.888], [7.96, 3.932, 8.349], [3.571, 0.845, 5.205], [2.392, 4.998, 7.467], [1.29, 2.895, 10.709], [5.953, 6.944, 9.488], [5.911, -0.3, 16.773], [2.43, 1.911, 5.722], [2.34, 1.641, 11.029], [4.911, 3.08, 10.295], [2.883, 0.828, 9.703], [4.439, 0.126, 7.566], [1.122, 4.215, 11.625], [9.932, 1.533, 7.221], [8.781, 5.122, 10.999], [9.828, 10.162, 10.496], [4.698, 6.659, 11.702], [4.771, 2.489, 8.744], [3.678, 0.728, 15.189], [8.646, 4.077, 12.409], [3.667, 1.329, 8.368], [3.048, 6.626, 9.596], [2.744, 3.464, 5.294], [8.448, 7.494, 6.52], [6.237, 2.902, 11.177], [2.378, 1.08, 12.56], [3.612, 7.319, 6.25], [2.546, 5.067, 11.712], [7.721, 10.218, 5.782], [0.664, 5.128, 5.601], [2.115, 6.365, 8.299], [6.062, 6.389, 7.989], [0.634, 0.406, 11.047], [2.249, 4.91, 5.842], [8.604, 1.15, 8.075], [9.87, 1.815, 5.618], [4.61, 4.657, 10.074], [10.327, 8.74, 9.932], [8.804, 6.58, 10.136], [9.361, 3.34, 5.28], [0.924, 1.578, 5.153], [7.606, 2.42, 7.89], [9.434, 7.773, 7.798], [8.337, 8.736, 5.48], [9.915, 7.328, 9.242], [4.711, 6.505, 7.128], [8.049, 8.122, 13.826], [7.852, 10.403, 7.394], [9.164, 8.391, 16.571], [9.651, 4.77, 6.024], [9.295, 4.494, 7.596], [0.657, 6.362, 8.942], [6.132, 10.405, 5.436], [3.072, 6.178, 5.194], [10.299, 1.106, 14.454], [4.128, 8.732, 5.664], [7.008, 7.414, 7.214], [8.808, 6.131, 5.69], [6.715, 4.896, 7.978], [2.352, 7.602, 7.26], [2.986, 9.869, 14.646], [8.712, 0.802, 5.038], [2.528, 1.836, 15.487], [2.51, 1.845, 7.349], [8.952, 0.646, 9.575], [6.822, 8.288, 11.523], [-0.06, 5.184, 11.216], [8.3, 1.167, 23.741], [5.374, 7.564, 18.025], [7.655, 9.815, 19.686], [10.333, 3.328, 18.206], [1.843, 4.858, 19.291], [8.269, 2.918, 21.786], [7.129, 4.399, 19.72], [7.121, 5.596, 11.582], [0.615, 8.153, 23.814], [4.329, 4.292, 16.003], [4.242, 8.055, 20.037], [4.39, 0.341, 16.63], [4.424, 4.655, 22.27], [8.303, 8.16, 23.75], [8.267, 9.907, 21.794], [9.038, -0.397, 18.465], [5.544, 2.909, 21.974], [3.054, 1.16, 23.752], [8.272, 6.418, 21.785], [2.208, 2.179, 18.577], [0.299, 6.412, 21.985], [1.016, 3.13, 19.909], [9.401, 6.254, 18.265], [7.196, 1.406, 19.823], [3.055, 8.151, 23.741], [7.013, 6.409, 23.367], [10.069, 1.614, 20.128], [9.679, 4.664, 22.272], [9.716, 4.506, 20.263], [3.024, 5.96, 14.33], [7.008, 2.913, 23.367], [3.02, 6.389, 21.792], [8.155, 6.192, 19.743], [10.312, 8.434, 18.228], [9.68, 8.158, 22.283], [3.014, 9.912, 21.796], [3.015, 2.9, 21.787], [3.053, 4.646, 23.747], [9.68, 1.161, 22.279], [0.613, 1.162, 23.809], [0.61, 4.661, 23.804], [7.011, 9.911, 23.375], [8.558, 2.886, 19.387], [5.969, 9.902, 18.386], [0.292, 2.911, 21.988], [1.764, 9.907, 23.384], [5.864, 8.156, 23.798], [0.293, 9.908, 22.001], [5.544, 2.843, 19.742], [3.318, 4.098, 17.763], [5.858, 4.66, 23.796], [5.036, 2.971, 17.888], [8.3, 4.668, 23.737], [2.76, 6.603, 19.731], [10.349, 5.122, 16.858], [9.31, 8.126, 20.119], [4.39, 1.199, 20.176], [1.763, 6.403, 23.377], [7.847, 7.43, 15.663], [0.926, 6.898, 16.936], [4.423, 1.16, 22.276], [1.562, 8.12, 19.46], [5.861, 1.166, 23.8], [1.168, 10.064, 17.64], [1.704, 4.179, 16.559], [4.431, 8.155, 22.274], [9.618, 2.894, 13.842], [5.539, 9.91, 21.99], [6.466, 6.229, 16.929], [1.764, 2.907, 23.375], [5.545, 6.405, 21.976], [3.885, 6.075, 18.084], [4.819, 1.519, 14.336], [6.885, 0.648, 15.941], [3.722, 2.586, 11.282], [2.527, 7.637, 15.552], [5.671, 4.321, 13.746], [9.936, 3.41, 15.638], [0.624, 1.675, 16.74], [6.825, -0.136, 13.13], [4.355, 4.427, 20.16], [8.694, 5.602, 15.651], [6.849, 3.854, 12.517], [6.072, 8.634, 16.253], [6.892, 7.726, 19.38], [9.05, 9.749, 11.92], [6.597, 4.027, 16.104], [6.554, 1.091, 14.258], [3.664, 8.557, 17.508], [0.919, 3.682, 13.17], [0.949, 10.058, 13.223], [7.527, 2.548, 14.021], [3.103, 10.045, 19.055], [7.857, 3.036, 17.532], [3.425, 3.902, 14.014]]}, "run_times": ["melt and quench of 2 cells with the learned potential PET-MAD, 64 runs (167 atoms): 3,600 to 5,682 s each on 4 vCPUs (AMD EPYC).", "r²SCAN relaxation, 127 runs (167 atoms): 162 to 1,112 s each on 16 vCPUs (AMD EPYC, Intel Xeon).", "HSE06 single point, 4 runs (167 atoms): 688 to 862 s each on 16 vCPUs (AMD EPYC, Intel Xeon)."]}